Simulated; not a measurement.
{"formula": "Fe3V5O16", "space_group": "P2", "property": "band gap", "method": {"name": "HSE06, without phonons or spin–orbit coupling", "program": "dft", "known_error": "In our tests on 44 magnetic insulators of 3d metals, HSE06 missed the measured gap, mostly an edge of absorption, by 0.7 eV on average, and was usually too wide."}, "notes": ["HSE06 can hold up moments and open a false gap in a compound that is really a metal, as many with one d electron or a mixed valence are.", "Coordinates of k are in the reciprocal axes of the conventional cell.", "The remaining notes are on the crystal's structure and ground state.", "r²SCAN+U can choose the wrong magnetic order, or give one to a crystal that really has none."], "caution": "The crystal's structure or ground state is in some doubt; see the notes after the results.", "structure": {"cell": {"a": 4.483, "b": 10.978, "c": 4.831, "beta": 90.35}, "sites": [["Fe", "1a", 0, 0, 0], ["Fe", "1b", 0, 0.3261, 0.5], ["Fe", "1c", 0.5, 0.7475, 0], ["V", "1a", 0, 0.5004, 0], ["V", "1b", 0, 0.8203, 0.5], ["V", "1c", 0.5, 0.252, 0], ["V", "1d", 0.5, 0.0745, 0.5], ["V", "1d", 0.5, 0.5738, 0.5], ["O", "2e", 0.2127, 0.8547, 0.8145], ["O", "2e", 0.2294, 0.4789, 0.3369], ["O", "2e", 0.2396, 0.3524, 0.8493], ["O", "2e", 0.2455, 0.9753, 0.3448], ["O", "2e", 0.2602, 0.7246, 0.3481], ["O", "2e", 0.2706, 0.5971, 0.8358], ["O", "2e", 0.2807, 0.2209, 0.3137], ["O", "2e", 0.2801, 0.1088, 0.8131]], "relaxed_in": "r²SCAN+U (U = 2.5 eV on Fe and 1 eV on V)", "starting_structure": "a calculated one from the Alexandria database"}, "values": {"band_gap_eV": 1.07, "gap_type": "direct", "valence_top_at": "zone-boundary point k = (0, 0.5, 0)", "conduction_bottom_at": "zone-boundary point k = (0, 0.5, 0)", "least_direct_gap_eV": 1.07, "sizes_of_the_largest_moments_within_atomic_spheres_μB": {"Fe": 3.99, "V": 0.78}}, "ground_state": {"method": "r²SCAN+U", "program": "dft", "energy_above_hull_meV_per_atom": 34, "band_gap_eV": 0.0, "magnetic_order": "ferrimagnetic"}, "notes_on_the_results": {"notes": ["Both edges belong to the minority spin.", "The valence bands are as high at Γ, to within 0.01 eV.", "The structure was relaxed as a metal's, since r²SCAN+U leaves it no gap.", "The remaining notes are on the crystal's structure and ground state.", "The crystal comes out as a metal with its U, which suits insulators: a U favours moments, and an order of charges or orbitals that would open a gap can be missed."]}, "run_times": {"this_property": ["HSE06 single point with band energies, 2 runs (24 atoms, 64 k-points, spin-polarised): 1.8 min (bands at 3 k-points) and 2.0 min (bands at 5 k-points) on 16 vCPUs (AMD EPYC)."]}}